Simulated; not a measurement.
{"material": "amorphous SiO₂/largely crystalline HfO₂ with an oxide layer of 50% Ta and 50% Tl", "family": "dipole layers between amorphous silica and largely crystalline hafnia", "design": {"dopant": "Tl", "codopant": "Ta", "share": 50}, "added_cations_1e14_per_cm2": {"Ta": 3.63, "Tl": 3.63}, "method": "Learned potentials made this structure. NEP89 quenched the two films, and PET-MAD relaxed them, and then, with every mass set to 25 u, melted the middle of the stack at 5000 K, held it at 3200 K for 4.5 ps, cooled it to 1400 K in 9 ps and then to 100 K, and relaxed it. r²SCAN at 500 eV (PAW, Γ point, dipole correction) then relaxed it for up to 12 steps, towards 0.12 eV/Å. Atoms tagged 0 stayed where the potentials put them, and those tagged 2 moved as one body. The undoped stacks' and crystalline oxides' values were calculated beforehand in the DFT code, with the same PAW files. A threshold shift is the vacuum step of a blank, which is the same stack with a layer of HfO₂, less this stack's.", "check_against_measurements": "This method missed its check: for six elements, differences between mean shifts were 0.32 V off, where 0.25 was allowed and predicting no change gives 0.44. That supports a large change's direction, and not its size. The other quantities are unchecked. No measured shift was compared for Tl.", "limits": "There is no silicon channel, gate metal or fixed charge, and the layer was put at the interface by hand. The potentials have no explicit long-range electrostatics. PET-MAD's energies favour large dipoles more than r²SCAN's do, so it probably exaggerates differences between layers. The slab's free faces can set its gap. The melt's height is fixed by an assumed volume for each oxide, which the added thickness mostly repeats.", "note": "This is one small glass. Its step scatters from glass to glass by 0.6 to 1.2 V, depending on the layer, so only the mean of many is a prediction. A state's shares are as the DFT code divides it among the atoms, and another division would give other shares.", "zero_of_the_shifts": "The blank only adds HfO₂ to HfO₂, which should shift nothing, yet its vacuum step lies 0.26 ± 0.05 V from that of the stack with no layer, for an unknown cause. So the zero of these shifts is unsure by about that much, and those from the blank were mostly more negative than the measured ones.", "threshold_shift_of_all_cells_V": {"mean": -0.627, "standard_error": 0.073, "cells": 128, "mean_from_the_stack_with_no_layer": -0.362}, "r2SCAN": {"vacuum_step_hafnia_less_silica_eV": -0.619, "slab_gap_eV": 3.955, "highest_filled_state_shares": {"O": 0.6, "Si": 0.0, "Hf": 0.02, "Tl": 0.34, "Ta": 0.04}, "lowest_empty_state_shares": {"O": 0.37, "Si": 0.01, "Hf": 0.04, "Tl": 0.06, "Ta": 0.52}, "threshold_shift_V": -0.751, "largest_force_left_eV_per_angstrom": 0.08, "dopants": {"Ta": {"effective_coordination_number": 4.43, "oxygen_bond_angstrom": 1.902, "share_of_its_oxygens_on_Si": 0.41, "share_of_its_oxygens_on_Hf": 0.41}, "Tl": {"effective_coordination_number": 3.58, "oxygen_bond_angstrom": 2.674, "share_of_its_oxygens_on_Si": 0.43, "share_of_its_oxygens_on_Hf": 0.5}}, "Si_O_Si_bridges": 43, "oxygens_on_one_Si": 10, "O_O_bonds": 0}, "structure_from_the_learned_potentials": {"cell_angstrom": [10.5, 10.5, 30.0], "elements": "O O Si O O O O Si Si O O Si O O O Si O O Si Si Si O O Si O O O Si O O Si Si O O O O O Si Si O O O Si Si O O Si O O Si O O O O O O O O O Si O Si Si O O O O Si Si O O Si Hf O O O Hf Hf O O O Hf O Hf O Hf Hf O O Hf Hf O O O O Hf O O O O Hf Hf O Hf Hf O O O O O O O O O Hf Hf Hf Hf O O O O O Hf O O Hf O O O O Hf O O O Hf Hf O O O Hf O O O O O Tl Tl Ta Ta O Ta O O Tl Ta O O O Tl O O O O", "tags": "10001011101011000110110111110011001110110101000100010101111001010000100011221212111121222222212221121212211211221112122212211111111212221122122111111111111111111111", "positions_angstrom": [[9.72, 1.989, 11.376], [0.514, 7.755, 8.259], [7.578, 5.099, 6.297], [5.448, 2.96, 7.652], [10.075, 9.851, 11.156], [6.96, 9.418, 6.08], [8.864, 7.4, 11.592], [8.349, 2.909, 11.378], [2.742, 0.451, 9.763], [1.35, 4.02, 5.713], [7.994, 9.232, 12.943], [0.034, 3.964, 6.697], [1.302, 1.157, 10.117], [4.863, 8.795, 12.632], [3.249, 5.728, 5.943], [6.077, 6.374, 8.551], [7.47, 6.648, 5.724], [9.71, 6.042, 9.733], [10.238, 0.798, 10.363], [3.808, 7.034, 6.707], [4.832, 5.13, 10.969], [7.656, 2.274, 10.021], [5.039, 7.69, 5.879], [5.795, 1.721, 12.443], [0.598, 5.954, 11.968], [3.36, 5.521, 11.566], [5.747, 0.975, 10.999], [4.852, 4.094, 13.615], [6.71, 7.757, 7.984], [0.316, 5.029, 7.889], [6.972, 0.747, 9.945], [0.962, 0.518, 17.055], [4.504, 6.445, 8.081], [2.979, 3.756, 7.784], [7.267, 2.483, 12.529], [3.302, 10.352, 11.146], [8.774, 4.503, 11.58], [4.164, 3.02, 8.608], [9.565, 5.943, 11.314], [5.508, 0.688, 13.628], [4.05, 3.232, 5.46], [1.912, 6.226, 9.728], [5.555, 2.891, 6.045], [8.667, 9.036, 11.498], [9.461, 0.794, 8.891], [3.743, 1.508, 9.017], [9.966, 0.881, 7.362], [7.683, 9.854, 10.473], [0.534, 10.145, 7.049], [2.902, 4.169, 6.193], [2.411, 9.718, 8.789], [5.869, 6.119, 10.148], [6.595, 4.036, 5.533], [5.552, 5.002, 12.437], [0.008, 2.388, 7.085], [4.559, 2.753, 12.706], [6.007, 3.86, 14.741], [2.421, 7.923, 11.786], [2.536, 9.789, 13.617], [0.559, 6.25, 8.9], [9.084, 4.483, 6.132], [3.308, 9.21, 12.339], [1.488, 8.949, 7.703], [4.572, 3.86, 9.964], [8.576, 0.774, 6.552], [6.12, 1.372, 5.87], [6.996, 5.216, 7.833], [7.029, 0.372, 6.806], [2.06, 6.429, 11.331], [2.605, 8.134, 6.817], [6.599, 0.377, 8.431], [6.583, 7.89, 6.36], [1.846, 2.165, 19.262], [3.014, 8.997, 20.839], [6.552, 5.566, 24.531], [1.632, 0.318, 22.725], [4.417, 3.791, 20.431], [2.744, 9.065, 23.007], [8.291, 2.042, 20.906], [9.409, 3.816, 22.527], [0.56, 3.828, 18.862], [1.763, 5.566, 19.127], [7.734, 9.244, 17.248], [9.68, 3.855, 20.412], [4.109, 2.068, 24.496], [1.852, 9.006, 19.075], [0.157, 0.315, 24.113], [4.162, 0.319, 22.531], [9.358, 2.068, 24.487], [2.746, 2.068, 23.016], [7.993, 5.565, 23.004], [9.356, 5.571, 24.483], [6.553, 9.061, 24.532], [3.048, 0.341, 19.042], [1.3, 2.066, 24.54], [5.408, 0.312, 24.116], [4.16, 3.815, 22.532], [0.321, 9.143, 20.458], [1.716, 9.597, 16.946], [6.879, 3.814, 22.725], [4.406, 7.295, 20.395], [5.407, 7.313, 24.11], [8.289, 5.55, 20.875], [5.407, 3.814, 24.117], [7.995, 2.065, 23.009], [8.262, 3.83, 18.971], [3.019, 5.583, 20.833], [1.63, 3.816, 22.726], [6.678, 5.268, 17.031], [5.744, 3.626, 18.713], [9.407, 7.315, 22.52], [6.88, 0.314, 22.722], [3.042, 2.118, 20.912], [3.088, 7.33, 18.846], [7.034, 2.054, 19.299], [0.155, 3.816, 24.115], [6.994, 8.935, 19.154], [2.743, 5.568, 23.01], [1.299, 5.568, 24.534], [9.411, 0.32, 22.525], [8.289, 9.145, 20.758], [4.158, 7.313, 22.526], [6.552, 2.062, 24.536], [4.476, 0.269, 20.43], [5.551, 2.071, 20.706], [0.333, 2.059, 20.658], [9.699, 0.373, 20.392], [3.064, 3.815, 18.957], [0.319, 5.587, 20.629], [0.602, 7.287, 18.783], [7.156, 2.075, 17.004], [0.154, 7.315, 24.107], [5.981, 0.274, 18.955], [1.626, 7.316, 22.715], [4.11, 9.064, 24.482], [7.993, 9.065, 23.002], [7.044, 5.572, 19.122], [4.212, 3.094, 16.551], [6.877, 7.315, 22.714], [1.301, 9.063, 24.532], [9.719, 7.314, 20.366], [9.359, 9.066, 24.477], [4.108, 5.568, 24.487], [8.311, 7.197, 18.947], [0.882, 3.545, 14.968], [8.532, 0.679, 18.749], [1.123, 8.325, 14.817], [9.829, 5.203, 16.207], [2.383, 3.749, 15.953], [8.213, 0.386, 16.634], [0.572, 0.482, 18.669], [6.302, 9.449, 13.801], [5.999, 8.396, 15.189], [5.563, 5.509, 20.529], [1.823, 1.702, 13.112], [5.989, 3.572, 16.64], [1.796, 1.943, 16.976], [3.473, 4.447, 14.412], [1.938, 5.23, 16.943], [4.5, 7.027, 16.409], [10.084, 0.555, 16.187], [5.797, 7.326, 18.786], [7.52, 0.16, 14.991], [5.533, 8.997, 20.667]]}, "structure_after_r2SCAN": {"cell_angstrom": [10.5, 10.5, 30.0], "elements": "O O Si O O O O Si Si O O Si O O O Si O O Si Si Si O O Si O O O Si O O Si Si O O O O O Si Si O O O Si Si O O Si O O Si O O O O O O O O O Si O Si Si O O O O Si Si O O Si Hf O O O Hf Hf O O O Hf O Hf O Hf Hf O O Hf Hf O O O O Hf O O O O Hf Hf O Hf Hf O O O O O O O O O Hf Hf Hf Hf O O O O O Hf O O Hf O O O O Hf O O O Hf Hf O O O Hf O O O O O Tl Tl Ta Ta O Ta O O Tl Ta O O O Tl O O O O", "tags": "10001011101011000110110111110011001110110101000100010101111001010000100011221212111121222222212221121212211211221112122212211111111212221122122111111111111111111111", "positions_angstrom": [[9.754, 1.99, 11.353], [0.514, 7.755, 8.259], [7.578, 5.099, 6.297], [5.448, 2.96, 7.652], [10.103, 9.847, 11.133], [6.96, 9.418, 6.08], [8.881, 7.412, 11.572], [8.401, 2.922, 11.36], [2.762, 0.44, 9.771], [1.35, 4.02, 5.713], [8.052, 9.244, 12.942], [0.034, 3.964, 6.697], [1.323, 1.152, 10.102], [4.962, 8.87, 12.694], [3.249, 5.728, 5.943], [6.077, 6.374, 8.551], [7.47, 6.648, 5.724], [9.72, 6.038, 9.735], [10.264, 0.793, 10.353], [3.808, 7.034, 6.707], [4.859, 5.12, 10.976], [7.676, 2.295, 10.01], [5.039, 7.69, 5.879], [5.882, 1.757, 12.483], [0.633, 6.001, 11.964], [3.38, 5.491, 11.562], [5.795, 1.0, 11.042], [5.057, 4.151, 13.668], [6.71, 7.757, 7.984], [0.316, 5.029, 7.889], [6.99, 0.764, 9.949], [1.298, 0.53, 17.102], [4.504, 6.445, 8.081], [2.979, 3.756, 7.784], [7.354, 2.502, 12.533], [3.356, 10.339, 11.135], [8.832, 4.508, 11.577], [4.164, 3.02, 8.608], [9.599, 5.962, 11.319], [5.64, 0.767, 13.717], [4.05, 3.232, 5.46], [1.915, 6.248, 9.731], [5.555, 2.891, 6.045], [8.694, 9.046, 11.489], [9.461, 0.794, 8.891], [3.743, 1.508, 9.017], [9.966, 0.881, 7.362], [7.707, 9.873, 10.472], [0.534, 10.145, 7.049], [2.902, 4.169, 6.193], [2.411, 9.718, 8.789], [5.875, 6.119, 10.141], [6.595, 4.036, 5.533], [5.632, 5.046, 12.42], [0.008, 2.388, 7.085], [4.682, 2.81, 12.778], [6.264, 3.949, 14.746], [2.545, 7.918, 11.793], [2.613, 9.804, 13.63], [0.559, 6.25, 8.9], [9.084, 4.483, 6.132], [3.396, 9.227, 12.362], [1.488, 8.949, 7.703], [4.59, 3.851, 9.964], [8.576, 0.774, 6.552], [6.12, 1.372, 5.87], [6.996, 5.216, 7.833], [7.029, 0.372, 6.806], [2.11, 6.446, 11.333], [2.605, 8.134, 6.817], [6.599, 0.377, 8.431], [6.583, 7.89, 6.36], [2.222, 2.192, 19.306], [3.431, 9.036, 20.867], [6.982, 5.61, 24.564], [2.063, 0.362, 22.758], [4.806, 3.832, 20.449], [3.174, 9.108, 23.039], [8.693, 2.076, 20.917], [9.84, 3.86, 22.559], [0.92, 3.861, 18.895], [2.141, 5.608, 19.18], [8.033, 9.262, 17.233], [10.065, 3.889, 20.444], [4.539, 2.112, 24.528], [2.237, 9.041, 19.13], [0.587, 0.358, 24.145], [4.593, 0.362, 22.564], [9.788, 2.111, 24.519], [3.177, 2.111, 23.048], [8.424, 5.609, 23.036], [9.786, 5.614, 24.515], [6.983, 9.104, 24.564], [3.414, 0.38, 19.089], [1.73, 2.11, 24.572], [5.838, 0.356, 24.148], [4.59, 3.858, 22.564], [0.726, 9.19, 20.514], [2.066, 9.612, 17.002], [7.309, 3.857, 22.757], [4.813, 7.337, 20.424], [5.837, 7.356, 24.142], [8.696, 5.599, 20.889], [5.838, 3.857, 24.149], [8.425, 2.108, 23.041], [8.635, 3.868, 18.999], [3.434, 5.622, 20.86], [2.06, 3.859, 22.758], [7.078, 5.272, 17.046], [6.089, 3.636, 18.704], [9.837, 7.358, 22.552], [7.31, 0.358, 22.754], [3.456, 2.158, 20.932], [3.478, 7.366, 18.88], [7.417, 2.095, 19.319], [0.585, 3.859, 24.147], [7.391, 8.996, 19.186], [3.174, 5.611, 23.042], [1.729, 5.612, 24.566], [9.841, 0.363, 22.557], [8.696, 9.19, 20.79], [4.588, 7.357, 22.558], [6.982, 2.106, 24.568], [4.869, 0.319, 20.458], [5.965, 2.124, 20.74], [0.731, 2.087, 20.701], [10.077, 0.407, 20.42], [3.428, 3.852, 18.981], [0.719, 5.622, 20.67], [0.984, 7.332, 18.834], [7.526, 2.122, 16.996], [0.585, 7.359, 24.139], [6.336, 0.325, 18.971], [2.056, 7.36, 22.747], [4.54, 9.107, 24.514], [8.424, 9.108, 23.034], [7.444, 5.634, 19.139], [4.54, 3.103, 16.558], [7.308, 7.358, 22.746], [1.731, 9.106, 24.564], [10.115, 7.358, 20.404], [9.789, 9.11, 24.509], [4.538, 5.612, 24.519], [8.704, 7.258, 18.976], [1.224, 3.473, 15.062], [8.867, 0.662, 18.763], [1.507, 8.205, 15.008], [10.09, 5.062, 16.392], [2.711, 3.773, 16.044], [8.523, 0.398, 16.628], [0.921, 0.51, 18.712], [6.414, 9.532, 13.877], [6.085, 8.556, 15.308], [5.971, 5.539, 20.534], [1.855, 1.729, 13.146], [6.325, 3.596, 16.659], [2.141, 1.946, 17.041], [3.72, 4.545, 14.502], [2.233, 5.268, 16.998], [4.86, 6.938, 16.505], [10.414, 0.54, 16.233], [6.19, 7.375, 18.808], [7.767, 0.199, 15.0], [5.945, 9.045, 20.693]]}, "run_times": ["melt and quench of 2 cells with the learned potential PET-MAD, 64 runs (164 atoms): 2,117 to 5,622 s each on 4 vCPUs (AMD EPYC, Intel Xeon).", "r²SCAN relaxation, 128 runs (164 atoms): 115 to 777 s each on 16 vCPUs (AMD EPYC, Intel Xeon).", "HSE06 single point, 4 runs (164 atoms): 643 to 810 s each on 16 vCPUs (AMD EPYC)."]}